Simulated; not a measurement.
{"formula": "Sc2HfSe4", "space_group": "C2/m", "property": "orbital make-up of the electronic states", "method": {"name": "r²SCAN, with Löwdin's projections of the states", "program": "our DFT code", "known_error": "In our tests on 61 crystals, our DFT code and VASP agreed within 0.05 eV on a centre and 1 point on a share nine times in ten, but another choice of orbitals often changes a share by 10 to 60% of itself, and typically moves a centre by 0.1 eV, or by 0.3 for an early metal's d and 0.7 for a metal's p."}, "notes": ["Our DFT code projects the states on free atoms' orbitals, made orthogonal by Löwdin's method, and our own script averages over energy, so counts and shares are approximate.", "A shell's centre is the mean energy of the middle 80% of its filled states, over all its element's atoms, and its marks are the means around their 10% and 90% points. Its count includes its share of the bonds, so a formally empty shell has one too.", "Energies are from the Fermi level, and states are counted down to −17 eV. A shell may have gaps between its marks, so its centre is a mean and needn't be a level. Weight in a distant band can pull a mark far out, and the centre too.", "Densities of states are of both spins, and are converged to about 5%, except beside narrow peaks and in dips. Those at the Fermi level are averaged over about 0.1 eV, so beside a steep edge they take in its tail.", "The rest of the states lies in shells that aren't named, such as most elements' outer s, or in no orbital, as between the atoms. Most metals' empty p shells aren't projected on, so their neighbours' counts and shares take in part of that weight.", "The d shell of Sc is wide enough to take in part of the neighbours' states, so its weight in the filled states and at the Fermi level can be too high.", "These states are calculated without spin–orbit coupling, which would split Hf 5d and Se 4p."], "structure": {"cell": {"a": 14.049, "b": 3.853, "c": 6.77, "beta": 118.56}, "sites": [["Sc", "4i", 0.2549, 0, 0.236], ["Hf", "2a", 0, 0, 0], ["Se", "4i", 0.1192, 0, 0.7898], ["Se", "4i", 0.3728, 0, 0.7095]], "relaxed_in": "r²SCAN", "starting_structure": "a calculated one from the Alexandria database"}, "values": {"filled_shells": {"Sc 3d": {"electrons_per_atom": 1.8, "centre_eV": null, "lower_mark_eV": null, "upper_mark_eV": -0.4}, "Hf 5d": {"electrons_per_atom": 2.9, "centre_eV": null, "lower_mark_eV": null, "upper_mark_eV": -0.4}, "Se 4p": {"electrons_per_atom": 4.7, "centre_eV": -4.31, "lower_mark_eV": -6.0, "upper_mark_eV": -2.9}}, "states_at_the_fermi_level_per_eV_per_atom": 0.2, "mean_states_per_eV_per_atom_in_ranges_from_the_fermi_level": {"−1.5 to 0 eV": 0.19, "−0.3 to 0 eV": 0.19, "0 to 0.3 eV": 0.32, "0 to 1.5 eV": 0.86}, "shares_at_the_fermi_level_percent": {"Sc 3d": 62, "Hf 5d": 23, "Se 4p": 9, "the rest": 6}, "states_at_the_fermi_level_per_eV_per_atom_of_its_element": {"Sc 3d": 0.43, "Hf 5d": 0.32, "Se 4p": 0.03}}, "ground_state": {"method": "r²SCAN", "program": "our DFT code", "energy_above_hull_meV_per_atom": 52, "magnetic_order": "none"}, "notes_on_the_results": {"notes": ["Part of Sc 3d lies far down, among the s bands, which pull its lower mark down to −9.1 eV, and can pull its centre too, which comes out at −3.44 eV, so neither is given as a value.", "Part of Hf 5d lies far down, among the s bands, which pull its lower mark down to −10.6 eV, and can pull its centre too, which comes out at −3.90 eV, so neither is given as a value.", "Within 1.5 eV of the Fermi level the density of states, per eV and atom and averaged over about 0.1 eV, is highest (1.21) at +0.85 eV. Unaveraged, it is under 0.002, as in a gap or a very light band, from about −1.93 to −1.23 eV."]}, "run_times": {"this_property": ["Our DFT code, r²SCAN single point with density of states (7 atoms, 600 k-points, 3,564-point k-mesh for the density of states): 41 s on 16 vCPUs (AMD EPYC)."]}}